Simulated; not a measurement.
{"title": "Diffusion of Fe through Ti₃SiC₂, by Si vacancies", "series": ["Fe in conducting carbides, on a non-metal's site", "Guests in Ti₃SiC₂, on the Si site"], "method": "Plane-wave PAW DFT in our DFT code, in a neutral periodic cell of the ideal crystal, of fixed size, at 0 K, with no zero-point energy or spin–orbit coupling. The learned potential PET-OMat-S 1.0 proposed starting structures, and gives none of the values. r²SCAN relaxed them with quicker settings: a 2×2×2 k-mesh, a smearing of 0.2 eV, coarser grids, larger cores for a host's late metals, and plane waves that fade out around 390 eV. r²SCAN's energies are single points at those structures, on a 6×6×4 mesh (interpolated from a coarser one) with that cutoff at 510 eV and a search for lower electronic and magnetic states, and are extrapolated from a smearing of 0.1 eV to none. PBEsol, RPBE and optB86b-vdW gave single points on the coarse mesh, with spin only where r²SCAN has moments and with those structures stretched to each one's own lattice, and take r²SCAN's correction for the mesh.", "search": "The potential found 9 forms and tried 78 paths between them. r²SCAN then made 13 relaxations, screened the saddles that could matter by single points, and made 16 climbing-image elastic bands, from bent starts. No saddle's vibrations were calculated. The search allows one vacancy, within 6.1 Å of the guest, and at most one host atom on a wrong site, so it leaves out clusters of vacancies. This is diffusion through the perfect lattice, while in a real film grain boundaries are often much faster.", "definitions": "The migration barrier is the highest saddle of the lowest path found on which the guest can travel without end, over the defect's lowest form. The pair has to travel as a whole, so the vacancy must also get round the guest, or leave it and come back. A binding energy is positive where the two attract. The activation energies are the highest saddle over the lone guest on its site, with and without the cost of making the vacancy, and hold at low temperature while few guests are paired. But where a vacancy costs less than the binding energy, most guests on these sites are paired in equilibrium, so the one with equilibrium vacancies counts from the pair, and equals the migration barrier. Clusters aren't allowed for. A guest that prefers another sort of site has to pay that difference too. A removed host atom joins its own pure element (hexagonal close-packed Ti; diamond-cubic Si; diamond), so energies for different sites aren't for one equilibrium. A relaxation volume is by how much the defect would swell the crystal at a fixed shape (which the bulk modulus also assumes), and directions are on the conventional cell's three axes.", "known_errors": "Against measurements, the main method's activation energies with equilibrium vacancies, taken at a pure element's chemical potential or midway between the two and not at these records' narrower limits, were 51% off on average (2.25 eV, and at worst 101% too high, for Mo in MoSi₂) for 10 cases in TiC, ZrC, NbC, NiAl, MoSi₂, TiSi₂, CoSi₂ and TiN, and 9 were too high. That misses our mark for the values. The other functionals erred alike. The cell's size and the search's limits explain a part. The rest, which wasn't tested, is probably that real samples are off stoichiometry, and diffuse by clusters of defects or along boundaries. So diffusion in a real film may be many decades faster. The barrier wasn't checked apart from the other terms. In tests, a final mesh 1.6 times as dense moved 9 barriers by 0.01 eV on average (0.4% of their size, and 0.03 eV at most), and 21 vacancies' formation energies by 0.03 eV on average (1.4% of their size, and 0.13 eV at most). Cells of twice the size moved 14 barriers by 0.09 eV on average (3.0% of their size, and 0.39 eV at most), and 12 vacancies' formation energies by 0.07 eV on average (2.3% of their size, and 0.29 eV at most). VASP in our DFT code's place moved 7 barriers by 0.01 eV on average (0.3% of their size, and 0.02 eV at most), and 4 vacancies' formation energies by 0.01 eV on average (0.3% of their size, and 0.02 eV at most). The search can miss a lower path or form. Of 53 routes that a test searched again, twice as hard and with other potentials, 4 ended with a saddle or a resting form over 0.1 eV lower, and 2 with one that much higher, by up to 23% of the barrier. Binding energies are less sure in proportion. The denser mesh moved 7 of them by 0.03 eV on average (9% of their size, and 0.06 eV at most), and the larger cells moved 10 by 0.04 eV (10%, and 0.14 eV at most).", "doubts": ["Some of these results are doubtful; see the notes after them."], "host": {"name": "Ti₃SiC₂", "structure": "layered MAX phase", "space_group": "P6_3/mmc (194)", "r²SCAN lattice constants, Å": [3.067, 3.067, 17.681], "r²SCAN bulk modulus, GPa": 193, "supercell": "192 sites, at least 12.27 Å from their images", "formation energy, eV per atom": {"r²SCAN": -0.97, "PBEsol": -0.93, "RPBE": -0.86, "optB86b-vdW": -0.93}, "r²SCAN mean Bader charges, e": {"Ti": 1.63, "Si": -1.05, "C": -1.92}}, "values": {"migration barrier, eV": {"r²SCAN": 0.77, "PBEsol": 0.93, "RPBE": 0.81, "optB86b-vdW": 0.84}, "vacancy's formation energy, eV": {"against pure Si": {"r²SCAN": 2.04, "PBEsol": 2.48, "RPBE": 1.96, "optB86b-vdW": 2.3}}, "activation energy with equilibrium vacancies, eV": {"against pure Si": {"r²SCAN": 2.84, "PBEsol": 3.39, "RPBE": 2.77, "optB86b-vdW": 3.15}}, "binding energy of the lowest pair, eV": {"r²SCAN": -0.02, "PBEsol": 0.02, "RPBE": 0.0, "optB86b-vdW": -0.01}, "activation energy at a fixed concentration of vacancies, eV": {"r²SCAN": 0.79, "PBEsol": 0.91, "RPBE": 0.81, "optB86b-vdW": 0.85}, "r²SCAN binding energy of a pair 5.31 Å apart, eV": -0.02, "the path's highest hop that moves the guest": {"in which": "the guest moves 3.33 Å", "its top over the lowest pair, eV": {"r²SCAN": 0.68, "PBEsol": 0.56, "RPBE": 0.59, "optB86b-vdW": 0.52}}, "directions": "That barrier is for travel within the (0 0 1) plane or any equivalent. No way in all three dimensions was established. A vacancy that goes further than 6.1 Å from the guest wasn't tried, and might open more directions at that barrier.", "agreement": "r²SCAN, PBEsol, RPBE and optB86b-vdW put the migration barrier from 0.77 to 0.93 eV, a spread of 21% of r²SCAN's value."}, "rates": {"about": "Each is log₁₀ of a rate in s⁻¹, as ν exp(−E/kT) with that functional's energy. ν is 3.7 THz, the frequency in a sine-shaped well of the limiting hop's r²SCAN height, length and mass. That leaves out the entropy and the number of equivalent hops, which can add two or more decades, and an error of 0.1 eV is 0.75 decades at 400 °C.", "one pair's passages over the highest saddle": {"100 °C": {"r²SCAN": 2.2, "PBEsol": 0.0, "RPBE": 1.6, "optB86b-vdW": 1.2}, "400 °C": {"r²SCAN": 6.8, "PBEsol": 5.6, "RPBE": 6.5, "optB86b-vdW": 6.2}, "800 °C": {"r²SCAN": 8.9, "PBEsol": 8.2, "RPBE": 8.8, "optB86b-vdW": 8.6}}}, "the lowest form, in r²SCAN": {"form": "The guest is on a site of Si, 0.01 Å from its centre. Empty site: Si (5.3 Å from the guest).", "guest's nearest atoms' distances, Å": {"Ti": [2.73, 2.73, 2.73, 2.73, 2.73, 2.74], "Si": [2.78, 2.8, 2.82, 2.85, 2.86, 2.86]}, "guest's Bader charge, e": -0.56, "guest's Bader volume, Å³": 16.4, "guest's moment, μB": 2.63, "relaxation volume, Å³": 2.6, "atoms around the guest (x y z from it, Å)": "Ti 0.01 -1.73 -2.11; Ti 0.01 -1.73 2.11; Ti -1.50 0.88 2.11; Ti -1.50 0.88 -2.11; Ti 1.51 0.88 2.10; Ti 1.51 0.88 -2.10; Si -1.45 -2.38 0.00; Si -2.80 -0.06 0.00; Si 1.41 -2.44 0.00; Si -1.42 2.47 0.00; Si 2.86 -0.01 0.00; Si 1.42 2.49 0.00"}, "the highest saddle, in r²SCAN": {"on a hop in which": "an atom of Si moves 2.85 Å", "that atom's nearest atoms' distances, Å": {"Si": [2.44], "Ti": [2.51, 2.51, 2.89, 2.89, 2.89, 2.89], "Fe": [2.82]}, "guest's nearest atoms' distances, Å": {"Ti": [2.67, 2.67, 2.78, 2.78, 2.79, 2.79], "Si": [2.82, 2.83, 2.85, 3.0, 3.02]}, "guest's Bader charge, e": -0.53, "guest's Bader volume, Å³": 17.9, "guest's moment, μB": 2.78, "relaxation volume, Å³": 3.9, "atoms around the guest (x y z from it, Å)": "Ti -0.01 -1.56 2.17; Ti -0.01 -1.56 -2.17; Ti 1.51 1.04 2.09; Ti 1.51 1.04 -2.09; Ti -1.52 1.04 2.09; Ti -1.52 1.04 -2.09; Si -0.01 -2.82 0.00; Si 2.83 0.11 0.00; Si -2.85 0.11 0.00; Si 1.42 2.64 0.00; Si -1.45 2.65 0.00"}, "path": {"about": "Energies here are r²SCAN's with the quicker settings, over form A, which is the lowest with the final ones. These hops can be repeated without end, and each round advances the guest by 2.66 Å along [1 2 0] on average.", "forms": {"A": {"energy, eV": 0.0, "form": "The guest is on a site of Si, 0.01 Å from its centre. Empty site: Si (5.3 Å from the guest)."}, "B": {"energy, eV": 0.11, "form": "The guest is on a site of Si, 0.13 Å from its centre. Empty site: Si (3.2 Å from the guest)."}}, "hops": [{"from": "A", "to": "B", "in which": "an atom of Si moves 3.08 Å", "top, eV": 0.71}, {"from": "B", "to": "B", "in which": "the guest moves 3.33 Å", "top, eV": 0.64}, {"from": "B", "to": "B", "in which": "an atom of Si moves 2.85 Å", "top, eV": 0.75}, {"from": "B", "to": "A", "in which": "an atom of Si moves 3.08 Å", "top, eV": 0.71}]}, "notes_on_the_results": {"doubts": ["The search stopped with hops still untried that might give a lower path."]}, "run_times": ["r²SCAN relaxation of the perfect supercell, in our DFT code (192 atoms): 189 s on 16 vCPUs (AMD EPYC).", "r²SCAN single points at the full cutoff, on the fine mesh with a search for lower electronic states, and on the coarse mesh, in our DFT code, 2 runs (191 to 192 atoms): 57 to 83 s each on one H200.", "single points in PBEsol, RPBE, optB86b-vdW, in our DFT code, 2 runs (191 to 192 atoms): 370 to 591 s each on 8 vCPUs (AMD EPYC).", "relaxations of a reference crystal or molecule in each functional, in our DFT code, 10 runs (2 to 12 atoms): 5 to 91 s each on 8 vCPUs (AMD EPYC).", "a search for forms and paths with the learned potential PET-OMat-S 1.0, which only proposes structures (191 atoms): 898 s on 8 vCPUs (Intel Xeon).", "a stretch of the search for the lowest path, which is many r²SCAN relaxations and elastic bands, in our DFT code (191 atoms): 2,262 s on one H100.", "r²SCAN single points at the full cutoff, on the fine mesh with a search for lower electronic states, and on the coarse mesh, in our DFT code, 5 runs (191 to 192 atoms): 54 to 72 s each on one H100.", "single points in PBEsol, RPBE, optB86b-vdW, in our DFT code, 2 runs (191 to 192 atoms): 47 to 187 s each on one H100.", "a search for single sites' forms with the learned potential PET-OMat-S 1.0, which only proposes structures, 2 runs (191 to 192 atoms): 87 to 1,335 s each on 4 vCPUs (AMD EPYC).", "r²SCAN relaxations of one site, in our DFT code, 2 runs (191 to 192 atoms): 210 to 2,466 s each on 8 vCPUs (AMD EPYC, AMD EPYC 9755)."]}